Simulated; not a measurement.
{"formula": "C10H12N4O4", "space_group": "P2_1", "property": "effective masses", "method": {"name": "r²SCAN+rVV10 without spin–orbit coupling or phonons, as the bare bands' conductivity masses, averaged over each edge's carriers at 300 K", "program": "The DFT code and BoltzTraP2 26.3.1"}, "notes": ["A carrier's mass is the harmonic mean over directions.", "The distance to the next band is the least at one k-point, among the states within 0.1 eV of the edge.", "A density-of-states mass gives the effective density of states at 300 K, and can lie under the conductivity mass where a band isn't parabolic.", "Values are capped at 50 mₑ. A heavier mass is only rough, and the interpolation's noise can make it far too light.", "Coordinates of k are in the reciprocal axes of the conventional cell.", "The remaining notes are on the crystal's structure and ground state.", "In a crystal of molecules, the gap in r²SCAN+rVV10 was typically 35 to 45% narrower than by G₀W₀ in our tests."], "structure": {"cell": {"a": 4.883, "b": 9.269, "c": 11.198, "beta": 92.27}, "sites": [["C", "2a", 0.0145, 0, 0.3144], ["C", "2a", 0.0174, 0.6462, 0.0508], ["C", "2a", 0.1179, 0.5906, 0.5902], ["C", "2a", 0.2144, 0.4775, 0.7795], ["C", "2a", 0.2535, 0.8307, 0.693], ["C", "2a", 0.2974, 0.6816, 0.2102], ["C", "2a", 0.3336, 0.6783, 0.6629], ["C", "2a", 0.3677, 0.8328, 0.0338], ["C", "2a", 0.4036, 0.264, 0.6634], ["C", "2a", 0.433, 0.7929, 0.1542], ["H", "2a", 0.0308, 0.1634, 0.4543], ["H", "2a", 0.0313, 0.4295, 0.2203], ["H", "2a", 0.1027, 0.9008, 0.3513], ["H", "2a", 0.0801, 0.7724, 0.9017], ["H", "2a", 0.156, 0.0943, 0.9952], ["H", "2a", 0.1451, 0.4698, 0.8707], ["H", "2a", 0.1749, 0.0611, 0.2725], ["H", "2a", 0.2263, 0.8925, 0.6098], ["H", "2a", 0.2973, 0.5544, 0.4383], ["H", "2a", 0.2847, 0.2859, 0.5823], ["H", "2a", 0.4182, 0.88, 0.7483], ["H", "2a", 0.4753, 0.1822, 0.385], ["O", "2a", 0.0047, 0.8287, 0.7558], ["O", "2a", 0.2348, 0.4968, 0.5067], ["O", "2a", 0.385, 0.5994, 0.7737], ["O", "2a", 0.4775, 0.9244, 0.972], ["N", "2a", 0.0857, 0.6056, 0.1598], ["N", "2a", 0.1431, 0.7515, 0.9901], ["N", "2a", 0.3765, 0.345, 0.7628], ["N", "2a", 0.4036, 0.6642, 0.3239]], "relaxed_in": "r²SCAN+rVV10", "starting_structure": "a measured one from the Crystallography Open Database"}, "values": {"electron_mass_mₑ": 10, "electron_masses_by_direction_mₑ": {"along a": 4.8, "along b": 12, "normal to the ab plane": "over 50"}, "electron_density_of_states_mass_mₑ": 10, "effective_density_of_conduction_states_at_300_K_per_cm3": 8.3e+20, "conduction_bottom_at": "near k = (0.5, 0.33, 0)", "distance_to_the_next_conduction_band_eV": 0.0, "hole_mass_mₑ": 9.2, "hole_masses_by_direction_mₑ": {"along b": 4.0, "normal to the bc plane": 15, "along c": "over 50"}, "hole_density_of_states_mass_mₑ": 7.4, "effective_density_of_valence_states_at_300_K_per_cm3": 5e+20, "valence_top_at": "zone-boundary point k = (0.5, 0, −0.5)", "distance_to_the_next_valence_band_eV": 0.01}, "ground_state": {"method": "r²SCAN+rVV10", "program": "dft", "energy_above_hull_meV_per_atom": 222, "magnetic_order": "none"}, "notes_on_the_results": {"notes": ["Electrons, whose edge lies at a point near k = (0.5, 0.33, 0): 4.81 mₑ along a, 11.8 along b and 280 normal to the ab plane, with a harmonic mean of 10.1. Their density-of-states mass, with all bands and valleys, is 10.3 mₑ. At the edge's own wavevector, the next band lies 0.03 eV higher. Among the states within 0.1 eV of the edge, that vertical distance falls to zero.", "Holes, whose edge lies at the zone-boundary point k = (0.5, 0, −0.5): 4.04 mₑ along b, 14.6 normal to the bc plane and 100 along c, with a harmonic mean of 9.21. Their density-of-states mass, with all bands and valleys, is 7.35 mₑ. At the edge's own wavevector, the next band lies 0.12 eV lower. Among the states within 0.1 eV of the edge, that vertical distance falls to about 0.01 eV.", "The remaining notes are on the crystal's structure and ground state.", "Another structure of this formula, a measured one (COD 1571264) in space group Ibam, made of separate C₅H₆O₂N₂ molecules, lies 67 meV per atom below the crystal."], "on_the_method": {"known_error": "We have no test on crystals of molecules or on bands as narrow as its electrons' and holes', whose masses depend strongly on the functional, and whose real carriers often hop as small polarons."}}, "run_times": {"this_property": ["r²SCAN+rVV10 single point with band energies, 6 runs (60 atoms, 20 k-points): from 13 s (bands at 2 k-points) to 4.3 min (bands at 320 k-points) on 16 vCPUs, summing to 9.8 min.", "BoltzTraP2, band interpolation and Boltzmann transport (60 atoms, 8 bands, 256 irreducible k-points): 6 s on 4 vCPUs (AMD EPYC).", "Together these used 2.6 vCPU-hours."]}}